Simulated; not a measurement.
{"formula": "BiInO3", "space_group": "Pna2_1", "property": "core-level binding energy in X-ray photoemission", "of": {"line": "Bi 4f7/2"}, "method": {"name": "HSE06 without the valence electrons' spin–orbit coupling, with a core electron taken out of one atom in a supercell of 80 atoms, and the valence electrons relaxed (ΔSCF)", "program": "dft", "known_error": "In our tests without moments, this calculation in HSE06 put 15 measured lines of elements past Ti too low by 0.4 to 2.8 eV, so only differences between one element's crystals should be set against measurements."}, "notes": ["The hole leaves the supercell charged. The DFT code adds 0.37 eV for its periodic images, with the electrons' permittivity of 5.2 to 5.6 that it gives in r²SCAN.", "Counted from the valence band's top, an energy tells as much of that top as of the atom's charge, and a spectrum that is counted from the Fermi level would lie higher.", "The energies are the calculation's own, with no measured line to set their scale. In the supercell, the DFT code's search for a lower state of the electrons was off. Satellites, vibrations and surfaces are left out.", "The remaining notes are on the crystal's structure and ground state.", "With spin–orbit coupling a gap in r²SCAN is usually too narrow, so it needn't be nearer the real one than the gap without."], "values": {"binding_energy_from_the_valence_band_top_eV": 155.4, "counted_from": "the valence band's top"}, "structure": {"cell": {"a": 5.964, "b": 5.624, "c": 8.437}, "sites": [["Bi", "4a", 0.062, 0.0049, 0], ["In", "4a", 0.0023, 0.5024, 0.2208], ["O", "4a", 0.0457, 0.6109, 0.4619], ["O", "4a", 0.1671, 0.163, 0.2253], ["O", "4a", 0.2046, 0.1971, 0.6427]], "relaxed_in": "r²SCAN", "starting_structure": "a calculated one from the Materials Project"}, "ground_state": {"method": "r²SCAN", "program": "dft", "energy_above_hull_meV_per_atom": 29, "magnetic_order": "none"}, "notes_on_the_results": {"notes": ["The same calculation in plain r²SCAN gives 157.10 eV. Part of that difference is the core's own, and alike in all of the element's crystals.", "The remaining notes are on the crystal's structure and ground state.", "Without spin–orbit coupling, a wide gap in r²SCAN of an oxide of Bi is typically within about 10% of the measured edge of absorption."]}, "run_times": {"this_property": ["HSE06 single point (20 atoms, 16 k-points): 99 s on 16 vCPUs (Intel Xeon).", "r²SCAN DFPT permittivity and Born charges with their ground state (20 atoms, 36 k-points, 144-point k-mesh for the field's response in a reduced basis): 2.3 min on 16 vCPUs (AMD EPYC).", "pydefect, image-charge correction: 2 s on 4 vCPUs (AMD EPYC).", "HSE06 ΔSCF core-level binding energy from a ground state and a spin-polarised core-hole run (80 atoms, 4 k-points): 30 min on 32 vCPUs (AMD EPYC).", "r²SCAN single point (20 atoms, 16 k-points): 5 s on 4 vCPUs (AMD EPYC).", "r²SCAN ΔSCF core-level binding energy from a ground state and a spin-polarised core-hole run (80 atoms, 4 k-points): 72 s on 16 vCPUs (AMD EPYC).", "Together these used 18 vCPU-hours."]}}